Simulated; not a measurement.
{"formula": "AgGa5Se4S4", "space_group": "P-42m", "property": "Bader charges", "method": {"name": "r²SCAN, with Bader's analysis of the density", "program": "our DFT code", "known_error": "In our tests on over 100 crystals, our DFT code's and VASP's mean charges of an element differed by 0.01 e in the median, and by about 0.3 e at most, in perchlorates, where our DFT code's match a calculation with all the electrons."}, "notes": ["Sites are numbered by element in the order of the structure's list, and are given only where an element's atoms differ by 0.05 e or more.", "A Bader charge is not an oxidation state: in a salt it's usually smaller, and in an alloy it also counts how the atoms share the space.", "Our own script averages the atoms' charges, and gives any maximum of the density on a bond between two like atoms of a non-metal or metalloid to those atoms.", "The remaining notes are on the crystal's structure and ground state.", "r²SCAN puts Cu's and Ag's filled d levels too high, so such a compound's gap is typically 0.6 to 1.1 eV too narrow, and can close."], "values": {"mean_charges_e": {"Ag": 0.33, "Ga": 1.2, "Se": -0.69, "S": -0.89}, "charges_of_unlike_sites_e": {"Ga1": 1.3, "Ga2": 1.18}, "mean_basin_volumes_Å3": {"Ag": 23.7, "Ga": 13.6, "Se": 32.1, "S": 27.3}}, "structure": {"cell": {"a": 5.365, "c": 11.431}, "sites": [["Ag", "1a", 0, 0, 0], ["Ga", "1b", 0.5, 0.5, 0.5], ["Ga", "4m", 0, 0.5, 0.2694], ["Se", "4n", 0.2672, 0.2672, 0.146], ["S", "4n", 0.243, 0.243, 0.606]], "relaxed_in": "r²SCAN", "starting_structure": "a calculated one, made by putting other elements into a structure from the Materials Project or the Crystallography Open Database and relaxing it with the learned potential PET-OMat"}, "ground_state": {"method": "r²SCAN", "program": "our DFT code", "energy_above_hull_meV_per_atom": 13, "magnetic_order": "none"}, "run_times": {"this_property": ["Our DFT code, r²SCAN single point with Bader charges (14 atoms, 128 k-points): 28 s on 4 vCPUs (AMD EPYC)."]}}